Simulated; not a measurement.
{"formula": "Ba3Gd4O9", "space_group": "R3", "property": "Bader charges", "method": {"name": "r²SCAN, with Bader's analysis of the density", "program": "our DFT code", "known_error": "In our tests on over 100 crystals, our DFT code's and VASP's mean charges of an element differed by 0.01 e in the median, and by about 0.3 e at most, in perchlorates, where our DFT code's match a calculation with all the electrons."}, "notes": ["A Bader charge is not an oxidation state: in a salt it's usually smaller, and in an alloy it also counts how the atoms share the space.", "Our own script averages the atoms' charges, and gives any maximum of the density on a bond between two like atoms of a non-metal or metalloid to those atoms.", "The remaining notes are on the crystal's structure and ground state.", "The gap in r²SCAN is typically 20 to 30% too narrow, by our tests.", "r²SCAN can choose the wrong magnetic order, or give one to a crystal that really has none."], "caution": "The crystal's structure or ground state is in some doubt; see the notes after the results.", "structure": {"cell": {"a": 6.165, "c": 25.827}, "sites": [["Ba", "3a", 0, 0, 0], ["Ba", "3a", 0, 0, 0.1676], ["Ba", "3a", 0, 0, 0.5785], ["Gd", "3a", 0, 0, 0.3024], ["Gd", "3a", 0, 0, 0.4282], ["Gd", "3a", 0, 0, 0.7397], ["Gd", "3a", 0, 0, 0.8661], ["O", "9b", 0.0151, 0.4304, 0.0289], ["O", "9b", 0.0939, 0.759, 0.9174], ["O", "9b", 0.1023, 0.3449, 0.4747]], "relaxed_in": "r²SCAN", "starting_structure": "a calculated one from the Open Quantum Materials Database"}, "values": {"mean_charges_e": {"Ba": 1.53, "Gd": 2.07, "O": -1.43}, "mean_basin_volumes_Å3": {"Ba": 26.0, "Gd": 15.1, "O": 16.1}}, "ground_state": {"method": "r²SCAN", "program": "our DFT code", "energy_above_hull_meV_per_atom": 33, "magnetic_order": "ferrimagnetic", "kind_of_order_is_decided_in_this_method": false}, "notes_on_the_results": {"notes": ["The remaining notes are on the crystal's structure and ground state.", "The magnetic order is undecided, since the lowest states are too close to rank with confidence. Its opposed Gd moments are equal, as in an antiferromagnet, and it counts as ferrimagnetic only because no symmetry relates their sites."]}, "run_times": {"this_property": ["Our DFT code, r²SCAN single point with Bader charges (16 atoms, 196 k-points, spin-polarised): 25 s on 16 vCPUs (AMD EPYC)."]}}